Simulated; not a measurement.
{"material": "Zr₅Pb₃ on GaN(0001)", "family": "contacts to nitride semiconductors", "design": {"semiconductor": "GaN", "face": "(0001)", "contact": "Zr5Pb3"}, "name": "Zr₅Pb₃ on GaN(0001)", "semiconductor": "GaN", "semiconductor_face": "(0001)", "contact": "Zr5Pb3", "contact_structure": "relaxed from COD 1522609", "contact_space_group": "P6_3/mcm", "spin": "none, so any magnetic order is left out", "terminating_element": null, "segregated_element": null, "method": "Periodic cells of alternating semiconductor and contact, each with two interfaces and its own orientation of the contact, which takes the strain. The learned potential PET-MAD chose each cell's endings and arrangement. Our DFT code then relaxed all but the semiconductor's middle in r²SCAN (PAW, 480 eV). A barrier joins r²SCAN's Fermi level to the bulk's HSE06 band edges through the electrostatic potential in that middle, with spin–orbit coupling in the valence edge. It is the named face's, and the interface energy is the mean of that face's and the opposite one's. The interface energy is against the bulk semiconductor and the strained contact, whose strain energy is the learned potential's, at the chemical potentials given, which are in the middle of any range that is left free, and against the pure element for any added atoms. That with no reservoir has each cell at the potentials that favour it least, of those that the two crystals allow. A relaxation has settled once its forces are under 0.12 eV/Å and the next step promises under 0.03 eV, or once they are under 0.35 eV/Å and two steps have gained under 0.03 eV.", "check_against_measurements": {"summary": "This method failed its comparison with measurements on such contacts. Against published electron barriers of 13 contacts on GaN and AlN, it was 1.16 eV off (root mean square), though studies of n-type and p-type layers differ by more than that among themselves. Within one study, the difference between two contacts was 1.00 eV off, which is worse than the 0.42 eV of predicting none. AlGaN₂, BN, most compounds and interface energies are unchecked. That comparison came before the search was made to favour stoichiometric faces, and a rerun of most of its cases was still worse than predicting none. The calculated gaps of GaN and AlN are 3.15 and 5.61 eV, against a measured 3.43 (Liu et al., MRS Proceedings) and 6.02 (Physical Review B 82, 075208, 2010). So these values are this method's, and aren't known to be a real contact's.", "properties": {}}, "notes": ["on this polar face the barrier is rough, as the potential's slope in the semiconductor's middle is followed in a straight line to the face", "every interface is clean and at 0 K; the search lets the outer 3 to 4 Å of each crystal mix, which for a reactive metal can take up most or all of the contact, as that may be only 11 Å thick", "the search is short and can miss the lowest arrangement, and the barriers have no image lowering or band bending", "the k-mesh is shifted to leave out the zone's centre, so states at a band's very edge aren't sampled; a negative barrier means that the Fermi level lies in the band, and its size is rough", "VASP supplied the band edges' small steps from the k-mesh to the true extrema, and the spin–orbit shift", "in choosing the cells, any more or less N than a stoichiometric face has was priced at whichever end of the semiconductor's range of chemical potentials favours it least", "the search could add or remove outer atoms, so the element that meets the contact needn't be the one that usually ends this face"], "caution": "Some of these results are doubtful; see the notes after them.", "electron_barrier_eV": -0.39, "hole_barrier_eV": 3.54, "hse06_band_gap_eV": 3.15, "interface_energy_J_per_m2": 0.22, "interface_energy_with_no_reservoir_J_per_m2": 0.93, "values_are": "means over the cells", "cells_without_a_result": 0, "barrier_standard_error_eV": 0.27, "barrier_standard_error_is": "from the 0.27 eV by which such a contact's cells usually scatter", "chemical_potentials_against_the_elements_eV": {"Ga": -0.65, "N": -0.65, "Zr": -0.31, "Pb": -0.51}, "cells": [{"contact_face": "(0001)", "contact_strains_percent": [-2.2, -2.2], "area_angstrom2": 61.6, "formula": "Ga56N63Pb12Zr23", "electron_barrier_eV": -0.39, "hole_barrier_eV": 3.54, "interface_energy_J_per_m2": 0.22, "rough_electron_barrier_at_the_opposite_face_eV": 1.21, "k_mesh": [4, 4, 1], "largest_force_eV_per_angstrom": 0.031, "relaxation_settled": true, "thickest_mixed_layer_angstrom": 1.6, "contact_atoms": 35, "contact_atoms_over_3.6_angstrom_from_the_semiconductors": 18, "structure_from_the_learned_potential": {"lattice_angstrom": [[-1.594, 8.284, 0.0], [-6.377, -5.523, 0.0], [-0.54, -0.623, 36.124]], "species": ["Zr", "Zr", "Zr", "Zr", "Zr", "Pb", "Pb", "Pb", "N", "Zr", "Zr", "N", "N", "N", "N", "N", "N", "N", "Ga", "Ga", "Ga", "Ga", "Ga", "Ga", "Ga", "N", "N", "N", "N", "N", "N", "Ga", "N", "Ga", "Ga", "Ga", "Ga", "Ga", "Ga", "N", "N", "N", "N", "N", "N", "N", "Ga", "Ga", "Ga", "Ga", "Ga", "Ga", "Ga", "N", "N", "N", "N", "N", "N", "N", "Ga", "Ga", "Ga", "Ga", "Ga", "Ga", "Ga", "N", "N", "N", "N", "N", "N", "N", "Ga", "Ga", "Ga", "Ga", "Ga", "Ga", "Ga", "N", "N", "N", "N", "N", "N", "N", "Ga", "Ga", "Ga", "Ga", "Ga", "Ga", "Ga", "N", "N", "N", "N", "N", "N", "N", "Ga", "Ga", "Ga", "Ga", "Ga", "Ga", "Ga", "Ga", "N", "N", "N", "Ga", "N", "Ga", "N", "Ga", "Ga", "Ga", "N", "N", "Ga", "Zr", "N", "N", "N", "N", "N", "Zr", "Zr", "Zr", "N", "Zr", "Zr", "Pb", "Pb", "Pb", "Zr", "Zr", "Pb", "Pb", "Zr", "Pb", "Zr", "Zr", "Zr", "Zr", "Pb", "Pb", "Zr", "Pb", "Zr", "Zr"], "cartesian_positions_angstrom": [[-1.618, -0.927, -15.644], [-6.382, -1.81, -15.626], [-3.012, 2.17, -14.396], [-6.206, 1.536, -14.441], [-5.161, 4.614, -14.442], [-4.138, -0.598, -14.08], [-2.196, 5.023, -14.08], [-6.444, -4.392, -14.098], [-4.804, 2.776, -13.697], [-1.596, -0.923, -12.131], [-6.374, -1.833, -12.035], [-1.513, 2.831, -10.818], [-4.88, -2.725, -10.817], [-6.354, -0.102, -10.816], [-3.023, -0.053, -10.701], [-0.124, -0.113, -10.708], [-3.22, 5.69, -10.697], [-4.777, 2.761, -10.647], [-3.179, 1.875, -10.211], [-6.345, 1.822, -10.216], [-4.812, 4.589, -10.213], [-6.394, -3.808, -10.041], [-1.692, 4.682, -10.037], [-4.659, -0.873, -10.038], [-1.589, -0.919, -9.627], [-6.396, 1.82, -8.183], [-3.155, 1.834, -8.181], [-4.789, 4.634, -8.182], [-6.365, -3.702, -8.121], [-4.766, -0.901, -8.12], [-1.614, 4.605, -8.119], [-4.78, 2.763, -7.583], [-1.591, -0.919, -7.814], [-4.765, -2.756, -7.485], [-6.386, 0.013, -7.485], [-1.595, 2.746, -7.483], [-3.223, 0.064, -7.39], [-7.895, 2.764, -7.391], [-3.221, 5.461, -7.39], [-4.782, -2.757, -5.532], [-6.378, -0.002, -5.532], [-3.203, 0.017, -5.47], [-4.782, 2.76, -5.576], [0.024, 0.006, -5.47], [-1.589, 2.76, -5.531], [-3.194, 5.501, -5.47], [-6.373, -3.672, -4.863], [-1.586, 4.596, -4.864], [-4.79, -0.923, -4.864], [-6.352, 1.837, -4.869], [-1.592, -0.92, -4.867], [-3.195, 1.864, -4.869], [-4.796, 4.583, -4.869], [-6.377, -3.682, -2.917], [-1.594, 4.602, -2.917], [-4.783, -0.92, -2.917], [-6.377, 1.841, -2.917], [-1.594, -0.92, -2.917], [-3.188, 1.841, -2.917], [-4.783, 4.602, -2.917], [-4.783, -2.761, -2.277], [-6.377, 0.0, -2.277], [-3.188, 0.0, -2.277], [-4.783, 2.761, -2.277], [0.0, 0.0, -2.277], [-1.594, 2.761, -2.277], [-3.188, 5.522, -2.277], [-4.783, -2.761, -0.32], [-6.377, 0.0, -0.32], [-3.188, 0.0, -0.32], [-4.783, 2.761, -0.32], [0.0, 0.0, -0.32], [-1.594, 2.761, -0.32], [-3.188, 5.522, -0.32], [-6.377, -3.682, 0.32], [-1.594, 4.602, 0.32], [-4.783, -0.92, 0.32], [-6.377, 1.841, 0.32], [-1.594, -0.92, 0.32], [-3.188, 1.841, 0.32], [-4.783, 4.602, 0.32], [-6.377, -3.682, 2.277], [-1.594, 4.602, 2.277], [-4.783, -0.92, 2.277], [-6.377, 1.841, 2.277], [-1.594, -0.92, 2.277], [-3.188, 1.841, 2.277], [-4.783, 4.602, 2.277], [-4.783, -2.761, 2.917], [-6.377, 0.0, 2.917], [-3.188, 0.0, 2.917], [-4.783, 2.761, 2.917], [0.0, 0.0, 2.917], [-1.594, 2.761, 2.917], [-3.188, 5.522, 2.917], [-4.722, -2.719, 4.785], [-6.39, -0.004, 4.944], [-3.167, -0.006, 4.929], [-4.822, 2.742, 4.97], [-0.009, -0.035, 4.885], [-1.629, 2.773, 4.868], [-3.175, 5.534, 4.944], [-6.393, -3.689, 5.358], [-1.603, 4.586, 5.573], [-4.775, -0.917, 5.504], [-6.438, 1.817, 5.585], [-1.572, -0.911, 5.612], [-3.185, 1.829, 5.495], [-4.782, 4.624, 5.472], [-5.419, -3.122, 7.303], [-3.23, 1.806, 7.497], [-4.968, 4.604, 7.54], [-1.681, 4.574, 7.578], [-4.862, 2.729, 7.898], [-4.841, -1.064, 7.518], [-3.23, -0.006, 8.135], [-6.479, 1.763, 7.814], [-1.797, 2.802, 8.341], [-3.27, 5.504, 8.214], [-6.419, -0.191, 8.343], [-1.548, -0.872, 7.655], [-6.366, -3.543, 8.909], [-7.998, 2.735, 8.707], [-4.311, -2.278, 9.532], [-2.47, 2.925, 10.126], [-3.513, -0.334, 10.043], [-3.894, 5.417, 10.087], [-6.127, -1.036, 10.138], [-0.28, 0.062, 10.679], [-1.913, -1.08, 11.148], [-0.662, 2.605, 10.93], [-3.782, 3.669, 11.416], [-5.311, 2.23, 11.35], [-5.056, 0.168, 11.466], [-7.02, 2.764, 12.341], [-1.453, 5.522, 12.936], [-4.41, -2.76, 12.746], [-2.533, 1.225, 13.186], [-0.592, 3.114, 14.291], [-2.231, -1.494, 14.323], [-0.559, 0.513, 15.827], [-4.765, -1.093, 15.93], [-5.77, 4.197, 15.947], [-2.862, 4.36, 15.9], [-6.927, 0.848, 15.996], [-3.494, 1.521, 16.141], [-0.602, 3.061, 17.388], [-2.163, -1.487, 17.388], [-4.39, -2.843, 18.872], [-2.165, 1.055, 18.952], [-7.255, 2.814, 18.851], [-1.506, 5.48, 18.888], [-4.958, 0.127, 18.953], [-3.795, 3.499, 18.941]]}, "structure_relaxed_in_r2scan": {"lattice_angstrom": [[-1.594, 8.284, 0.0], [-6.377, -5.523, 0.0], [-0.558, -0.601, 35.919]], "species": ["Zr", "Zr", "Zr", "Zr", "Zr", "Pb", "Pb", "Pb", "N", "Zr", "Zr", "N", "N", "N", "N", "N", "N", "N", "Ga", "Ga", "Ga", "Ga", "Ga", "Ga", "Ga", "N", "N", "N", "N", "N", "N", "Ga", "N", "Ga", "Ga", "Ga", "Ga", "Ga", "Ga", "N", "N", "N", "N", "N", "N", "N", "Ga", "Ga", "Ga", "Ga", "Ga", "Ga", "Ga", "N", "N", "N", "N", "N", "N", "N", "Ga", "Ga", "Ga", "Ga", "Ga", "Ga", "Ga", "N", "N", "N", "N", "N", "N", "N", "Ga", "Ga", "Ga", "Ga", "Ga", "Ga", "Ga", "N", "N", "N", "N", "N", "N", "N", "Ga", "Ga", "Ga", "Ga", "Ga", "Ga", "Ga", "N", "N", "N", "N", "N", "N", "N", "Ga", "Ga", "Ga", "Ga", "Ga", "Ga", "Ga", "Ga", "N", "N", "N", "Ga", "N", "Ga", "N", "Ga", "Ga", "Ga", "N", "N", "Ga", "Zr", "N", "N", "N", "N", "N", "Zr", "Zr", "Zr", "N", "Zr", "Zr", "Pb", "Pb", "Pb", "Zr", "Zr", "Pb", "Pb", "Zr", "Pb", "Zr", "Zr", "Zr", "Zr", "Pb", "Pb", "Zr", "Pb", "Zr", "Zr"], "cartesian_positions_angstrom": [[-1.603, -0.944, -15.615], [-6.364, -1.811, -15.552], [-2.953, 2.155, -14.286], [-6.187, 1.564, -14.447], [-5.181, 4.56, -14.423], [-4.111, -0.608, -13.982], [-2.2, 5.012, -13.984], [-6.408, -4.424, -13.974], [-4.734, 2.733, -13.674], [-1.59, -0.914, -12.209], [-6.374, -1.834, -12.05], [-1.518, 2.825, -10.799], [-4.877, -2.725, -10.798], [-6.361, -0.1, -10.795], [-3.025, -0.051, -10.68], [-0.125, -0.115, -10.68], [-3.225, 5.69, -10.682], [-4.782, 2.762, -10.591], [-3.178, 1.865, -10.221], [-6.361, 1.819, -10.226], [-4.809, 4.601, -10.227], [-6.39, -3.807, -10.044], [-1.699, 4.676, -10.043], [-4.665, -0.868, -10.042], [-1.594, -0.922, -9.655], [-6.403, 1.817, -8.159], [-3.155, 1.832, -8.158], [-4.792, 4.637, -8.159], [-6.368, -3.698, -8.103], [-4.773, -0.903, -8.101], [-1.615, 4.603, -8.102], [-4.784, 2.762, -7.61], [-1.594, -0.92, -7.824], [-4.768, -2.756, -7.489], [-6.389, 0.011, -7.489], [-1.598, 2.747, -7.488], [-3.22, 0.056, -7.401], [-7.907, 2.762, -7.402], [-3.221, 5.467, -7.401], [-4.784, -2.756, -5.519], [-6.381, -0.003, -5.519], [-3.203, 0.014, -5.463], [-4.783, 2.762, -5.569], [0.018, 0.006, -5.464], [-1.59, 2.76, -5.519], [-3.193, 5.504, -5.463], [-6.374, -3.673, -4.873], [-1.588, 4.596, -4.872], [-4.792, -0.922, -4.872], [-6.353, 1.839, -4.882], [-1.594, -0.92, -4.877], [-3.199, 1.863, -4.882], [-4.797, 4.583, -4.882], [-6.377, -3.682, -2.917], [-1.594, 4.602, -2.917], [-4.783, -0.92, -2.917], [-6.377, 1.841, -2.917], [-1.594, -0.92, -2.917], [-3.188, 1.841, -2.917], [-4.783, 4.602, -2.917], [-4.783, -2.761, -2.277], [-6.377, 0.0, -2.277], [-3.188, 0.0, -2.277], [-4.783, 2.761, -2.277], [0.0, 0.0, -2.277], [-1.594, 2.761, -2.277], [-3.188, 5.522, -2.277], [-4.783, -2.761, -0.32], [-6.377, 0.0, -0.32], [-3.188, 0.0, -0.32], [-4.783, 2.761, -0.32], [0.0, 0.0, -0.32], [-1.594, 2.761, -0.32], [-3.188, 5.522, -0.32], [-6.377, -3.682, 0.32], [-1.594, 4.602, 0.32], [-4.783, -0.92, 0.32], [-6.377, 1.841, 0.32], [-1.594, -0.92, 0.32], [-3.188, 1.841, 0.32], [-4.783, 4.602, 0.32], [-6.377, -3.682, 2.277], [-1.594, 4.602, 2.277], [-4.783, -0.92, 2.277], [-6.377, 1.841, 2.277], [-1.594, -0.92, 2.277], [-3.188, 1.841, 2.277], [-4.783, 4.602, 2.277], [-4.783, -2.761, 2.917], [-6.377, 0.0, 2.917], [-3.188, 0.0, 2.917], [-4.783, 2.761, 2.917], [0.0, 0.0, 2.917], [-1.594, 2.761, 2.917], [-3.188, 5.522, 2.917], [-4.716, -2.72, 4.781], [-6.392, 0.007, 4.922], [-3.164, -0.002, 4.902], [-4.822, 2.739, 4.929], [-0.005, -0.037, 4.873], [-1.626, 2.773, 4.859], [-3.178, 5.53, 4.92], [-6.391, -3.697, 5.38], [-1.601, 4.593, 5.574], [-4.776, -0.905, 5.487], [-6.43, 1.823, 5.627], [-1.574, -0.914, 5.608], [-3.195, 1.833, 5.504], [-4.776, 4.602, 5.482], [-5.335, -3.08, 7.289], [-3.243, 1.805, 7.471], [-4.959, 4.588, 7.508], [-1.687, 4.58, 7.546], [-4.841, 2.728, 8.037], [-4.841, -1.066, 7.455], [-3.232, -0.012, 8.124], [-6.466, 1.767, 7.771], [-1.779, 2.794, 8.314], [-3.277, 5.506, 8.21], [-6.418, -0.198, 8.331], [-1.559, -0.879, 7.609], [-6.359, -3.524, 8.829], [-8.012, 2.762, 8.673], [-4.317, -2.243, 9.577], [-2.455, 2.947, 10.067], [-3.507, -0.313, 9.995], [-3.905, 5.428, 10.058], [-6.118, -1.026, 10.098], [-0.308, 0.132, 10.632], [-1.901, -1.065, 11.151], [-0.641, 2.608, 10.914], [-3.764, 3.672, 11.366], [-5.291, 2.255, 11.172], [-5.054, 0.226, 11.426], [-6.997, 2.766, 12.265], [-1.431, 5.527, 12.848], [-4.395, -2.762, 12.716], [-2.564, 1.227, 13.1], [-0.597, 3.1, 14.232], [-2.204, -1.486, 14.294], [-0.518, 0.503, 15.764], [-4.757, -1.087, 15.805], [-5.744, 4.167, 15.837], [-2.858, 4.355, 15.795], [-6.898, 0.846, 15.886], [-3.523, 1.536, 16.025], [-0.598, 3.065, 17.279], [-2.163, -1.479, 17.287], [-4.397, -2.849, 18.743], [-2.187, 1.08, 18.842], [-7.312, 2.838, 18.849], [-1.493, 5.492, 18.75], [-4.95, 0.13, 18.853], [-3.793, 3.513, 18.851]]}}], "notes_on_the_results": {"notes": ["in cell 1 one or more of the contact's atoms have at least four N neighbours, as in their nitride, which the mixed layer's thickness can miss; the barrier is that of this reacted interface", "in cell 1 the two interfaces together hold much more N than the semiconductor's formula gives, as the search could add and remove atoms; a real contact with less N to draw on could have another barrier", "at electron barriers under 0.29 eV the Fermi level is inside r²SCAN's own conduction band, whose electrons may hold the barrier up", "in its cell the two crystals have mixed, so the interface isn't abrupt: the barrier there is that of the mixed layer found, and not of the contact's own crystal and face, and the interface energy includes the heat of that reaction, as far as this thin cell and short search let it go", "the search could add or remove atoms at the chemical potentials given, as if from a reservoir, and the interface energy includes what that gained; had the two crystals been their only source, with pure elements left over, the same cells would give 0.93 J/m², or less if those elements reacted in turn"]}, "run_times": ["structure search with the learned potential PET-MAD (154 atoms): 873 s on 16 vCPUs (AMD EPYC).", "r²SCAN relaxation in our DFT code (154 atoms): 257 s on 16 vCPUs (AMD EPYC).", "r²SCAN single point in our DFT code (154 atoms): 1,212 s on 16 vCPUs (Intel Xeon)."]}